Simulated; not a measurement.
{"formula": "La4SbN2", "space_group": "Cmcm", "property": "plasma frequency and Fermi velocity", "method": {"name": "r²SCAN", "program": "The DFT code and BoltzTraP2 26.3.1", "known_error": "In our tests on 28 metals, its plasma frequencies missed the measured ones by 13% in the median and were mostly too high, most of all in the magnets Fe and FeSn, at 1.7 and 2.6 times the measured."}, "notes": ["BoltzTraP2 interpolated the bands from 648 irreducible k-points. The sums over the Fermi surface are at 300 K, without spin–orbit coupling, averaged over magnetic domains. The plasma frequency is Drude's, unscreened. All electrons are taken to have one mean free path λ, which isn't calculated. Correlations that make electrons heavier are left out.", "These are the figures of the magnetic order that is given, and can change much with that order."], "values": {"plasma_frequency_eV": 1.69, "rms_fermi_velocity_1e5_m_per_s": 2.43, "resistivity_times_mean_free_path_1e-16_ohm_m2": 44.0, "lowest_plasma_frequency_eV": 1.39, "highest_plasma_frequency_eV": 2.15, "resistivity_times_mean_free_path_along_best_axis_1e-16_ohm_m2": 30.2, "resistivity_times_mean_free_path_along_worst_axis_1e-16_ohm_m2": 58.9}, "structure": {"cell": {"a": 4.061, "b": 12.801, "c": 13.232}, "sites": [["La", "4a", 0, 0, 0], ["La", "4c", 0, 0.4142, 0.25], ["La", "8f", 0, 0.2641, 0.6015], ["Sb", "4c", 0, 0.1054, 0.25], ["N", "8f", 0, 0.3612, 0.0588]], "relaxed_in": "r²SCAN", "starting_structure": "a calculated one from the Alexandria database"}, "ground_state": {"method": "r²SCAN", "program": "dft", "energy_above_hull_meV_per_atom": 85, "magnetic_order": "antiferromagnetic"}, "notes_on_the_results": {"notes": ["The plasma frequency is 2.15 eV along b, 1.43 along a and 1.39 along c, with a root mean square of 1.69. On their own k-mesh, these sums have 0.46 states per eV and atom at the Fermi level.", "The resistivity times λ is 30.2 × 10⁻¹⁶ Ω m² along b, 55.3 along a and 58.9 along c, with a harmonic mean of 44.0.", "The remaining notes are on the crystal's structure and ground state.", "Each spin is spread over several atoms or lies between them. The spin density's absolute value adds up to 0.81 μB per formula unit, and the moments within atomic spheres, without their signs, to 0.09. The state that counts as parallel spins has a net moment of 0.92 μB per formula unit. DFT often gives a metal weak moments that the real one lacks, so this one's may not be real.", "Another opposed order of its spins, which wasn't relaxed, may lie as low, and would have somewhat different moments and bands."]}, "run_times": {"this_property": ["r²SCAN single point with band energies, 8 runs (28 atoms, 144 k-points, spin-polarised): from 3.7 min (bands at 105 k-points) to 17 min (bands at 320 k-points) on 16 vCPUs (Intel Xeon), summing to 64 min.", "BoltzTraP2, band interpolation and Boltzmann transport, 4 runs (28 atoms): from 4 s (20 bands, 44 irreducible k-points) to 8 s (22 bands, 648 irreducible k-points) on 16 vCPUs, summing to 22 s.", "Together these used 17 vCPU-hours."]}}